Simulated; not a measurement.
{"formula": "Ca3Cr2O7", "space_group": "Cmc2_1", "property": "band gap and magnetic moments under pressure", "method": {"name": "r²SCAN+U (U = 1 eV on Cr), from cells of slightly less and more volume with the shape and atoms relaxed, at 0 K", "program": "dft", "known_error": "In our tests of r²SCAN on nine mostly stiff crystals without moments, the gap's dE/d ln V was on average 1.0 eV from the measured one and its dE/dP 7 meV per GPa, though a soft crystal's error per GPa can be many times that, and those tests say nothing of a magnet's slopes."}, "notes": ["The remaining notes are on the crystal's structure and ground state.", "r²SCAN+U can choose the wrong magnetic order, or give one to a crystal that really has none."], "caution": "Some of these results are doubtful; see the notes after them.", "values": {"gap_slope_with_pressure_meV_per_GPa": -4.5, "gap_slope_with_log_volume_eV": 0.74, "least_direct_gap_slope_with_log_volume_eV": 0.69, "log_moment_slope_with_log_volume": 0.47, "hydrostatic_bulk_modulus_GPa": 165}, "structure": {"cell": {"a": 19.051, "b": 5.35, "c": 5.308}, "sites": [["Ca", "4a", 0, 0.2449, 0], ["Ca", "8b", 0.1848, 0.2392, 0.0516], ["Cr", "8b", 0.0986, 0.2518, 0.5296], ["O", "4a", 0, 0.309, 0.5359], ["O", "8b", 0.0858, 0.036, 0.2531], ["O", "8b", 0.1084, 0.4639, 0.805], ["O", "8b", 0.1964, 0.201, 0.5179]], "relaxed_in": "r²SCAN+U (U = 1 eV on Cr)", "starting_structure": "a calculated one from the Materials Project"}, "ground_state": {"method": "r²SCAN+U", "program": "dft", "energy_above_hull_meV_per_atom": 35, "band_gap_eV": 0.75, "magnetic_order": "antiferromagnetic"}, "notes_on_the_results": {"notes": ["With 2% less and more volume (steps of 0.02 in ln V), and the shape and atoms relaxed, in the same magnetic order, the pressure changes by +3.45 and −3.14 GPa, which is a bulk modulus of 165 GPa. Each 1% of volume changes a by 0.30%, b by 0.32% and c by 0.38%.", "The r²SCAN+U gap changes by −15 meV when squeezed and by +14 meV when stretched, so dE/d ln V is 0.74 eV and dE/dP is −4.5 meV per GPa.", "The least direct gap changes by −14 meV when squeezed and by +13 meV when stretched, so its dE/d ln V is 0.69 eV and its dE/dP is −4.2 meV per GPa.", "The integral of the spin density's size, which is 0.36 μB per atom, changes by −0.94% when squeezed and by +0.94% when stretched, so d ln m/d ln V is 0.47.", "A slope of under 1 eV in the volume is within the method's error, so even its sign is unsure.", "The remaining notes are on the crystal's structure and ground state.", "In our tests on oxides of tetravalent or pentavalent Cr, so narrow a gap in r²SCAN with a U was typically a quarter of HSE06's. So it may be several times too narrow, though the only one that we could set against measurement was too wide."]}, "run_times": {"this_property": ["r²SCAN+U relaxation in a fixed cell, 6 runs (24 atoms, 144 k-points, spin-polarised): from 78 s (2 steps) to 6.1 min (6 steps) on 16 vCPUs, summing to 20 min.", "r²SCAN+U single point with band energies, 3 runs (24 atoms, 144 k-points, spin-polarised): from 77 s (bands at 40 k-points) to 2.1 min (bands at 55 k-points) on 16 vCPUs (Intel Xeon), summing to 5.1 min.", "Together these used 6.8 vCPU-hours."]}}